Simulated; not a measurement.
{"material": "amorphous Ga₄₀In₃₁Hf₂₉ oxide", "nominal_atomic_percent": {"Ga": 15.12, "Hf": 10.96, "In": 11.72, "O": 62.19}, "how_its_cells_were_made": "The learned potential PET-MAD-S 1.6 cooled 6 melts of about 100 atoms (starting temperature 3700 to 4500 K) at 82 to 98 K/ps, with its pressure corrected to DFT's, to 45% of their starting temperature, and then to 300 K in a few ps. VASP, in r²SCAN+rVV10 without spin, then relaxed each glass's atoms and volume at 0 K. Springs kept the hot anions from pairing. So fast a quench leaves more disorder than a real glass has, and the composition may really crystallise or unmix.", "cell": "Number 2 of 6. One cell's values scatter about the glass's.", "atoms_in_the_cell": {"Ga": 16, "Hf": 11, "In": 12, "O": 64}, "structure": {"method": "A learned potential's quench, last relaxed in r²SCAN+rVV10 by our DFT code.", "cubic_cell_side_angstrom": 10.918, "positions_angstrom": {"Ga": [[7.39, 2.24, 6.9], [8.05, 3.7, 10.51], [1.0, 9.57, 3.38], [0.82, 7.65, 7.1], [2.63, 4.63, 0.84], [3.81, 2.02, 4.44], [9.16, 0.84, 9.59], [7.89, 0.23, 4.56], [9.19, 3.55, 4.94], [4.97, 6.97, 1.52], [1.05, 3.01, 3.16], [9.68, 9.66, 7.08], [10.58, 0.49, 1.72], [4.9, 4.44, 9.08], [0.1, 3.01, 0.14], [3.28, 7.93, 4.83]], "Hf": [[9.25, 8.47, 1.84], [5.83, 1.75, 10.01], [3.03, 0.97, 1.19], [4.16, 9.67, 9.85], [6.51, 7.84, 4.5], [7.8, 5.54, 2.37], [2.42, 10.56, 6.5], [2.48, 5.0, 6.47], [5.34, 4.57, 5.15], [10.21, 6.49, 10.4], [4.91, 7.07, 7.27]], "In": [[6.81, 7.56, 10.12], [5.69, 10.51, 6.77], [1.59, 6.68, 2.42], [10.3, 3.74, 7.93], [2.19, 2.16, 8.89], [2.39, 6.68, 9.66], [7.78, 5.55, 7.58], [10.84, 1.23, 5.64], [10.01, 6.59, 4.87], [5.96, 9.91, 1.52], [6.76, 2.22, 2.54], [0.72, 9.82, 9.98]], "O": [[9.24, 4.98, 3.76], [1.43, 1.25, 7.14], [6.66, 1.07, 5.66], [1.98, 2.95, 0.19], [8.57, 6.77, 9.26], [3.92, 10.17, 1.14], [9.9, 10.16, 2.84], [6.56, 6.57, 6.14], [4.2, 2.6, 9.06], [7.94, 1.8, 10.56], [6.93, 3.89, 6.18], [2.41, 8.67, 10.0], [2.61, 1.97, 3.0], [5.43, 8.23, 2.84], [9.48, 5.04, 6.38], [1.05, 6.17, 5.73], [2.93, 6.76, 7.67], [2.53, 8.4, 3.26], [5.98, 6.07, 8.76], [8.81, 10.42, 8.46], [9.44, 10.68, 5.57], [7.0, 0.18, 2.84], [3.57, 5.1, 10.19], [4.52, 4.82, 7.22], [5.55, 8.66, 8.41], [2.06, 8.61, 6.03], [1.48, 3.99, 7.93], [0.58, 9.59, 7.85], [1.24, 10.78, 4.74], [10.74, 2.3, 1.84], [9.94, 7.94, 6.47], [10.19, 0.07, 10.91], [7.77, 3.74, 1.52], [3.84, 10.51, 7.95], [6.55, 6.25, 0.95], [0.45, 6.74, 8.72], [0.2, 3.07, 4.75], [4.94, 1.81, 1.09], [6.21, 3.76, 10.2], [3.3, 3.6, 5.29], [10.7, 2.13, 9.4], [9.24, 6.48, 1.29], [8.25, 7.55, 3.48], [4.87, 8.01, 10.88], [0.02, 7.8, 3.24], [7.16, 9.49, 5.31], [10.58, 8.35, 0.24], [3.9, 0.5, 5.41], [8.33, 3.83, 8.64], [9.29, 2.38, 6.6], [1.24, 6.02, 0.38], [5.81, 10.69, 10.39], [1.5, 4.58, 2.45], [3.9, 6.22, 5.24], [3.54, 5.94, 1.9], [8.46, 2.1, 3.97], [9.91, 4.41, 10.63], [7.65, 8.88, 0.75], [5.33, 2.95, 3.89], [4.79, 8.58, 5.74], [6.53, 1.27, 8.18], [2.46, 0.43, 10.16], [1.37, 10.69, 1.85], [6.26, 5.66, 3.71]]}}, "density": {"method": "The volume that VASP's r²SCAN+rVV10 gave after the learned potential's quench.", "known_error": "It was 4% from the measured density (root mean square) in 45 oxide glasses and dense films.", "g_per_cm3": 6.99}, "thermal_conductivity": {"method": "Calculated by the harmonic theory of Allen and Feldman, in r²SCAN+rVV10 without spin, by our plane-wave PAW DFT code. That relaxed the cell's atoms again at its volume, to 0.003 eV/Å, and found its force constants by perturbation theory, at 500 eV and Γ. They were interpolated to 4×4×4 wavevectors, with the long-ranged forces of the Born charges. A mode's diffusivity sums its couplings to the others by the heat flux, and we gave that sum's delta function a Gaussian's standard deviation of 1 meV, which is four spacings of the lower half of the modes. The modes have Bose–Einstein statistics, and the structure is frozen at every temperature. Anharmonicity, the long free paths of sound waves, any electrons' heat and a film's interfaces are left out.", "known_error": "It usually reads low, and it failed its check on films. For about 55 bulk oxide glasses at room temperature, it gave a median 0.8 of the measured value, and 0.65 to 1.1 for eight in ten. About a quarter of those were measured as diffusivities, which we multiplied by our own heat capacities. For 19 oxide and nitride films the median was 0.8 too, but that range was 0.5 to 1.6, and it predicted the changes between one laboratory's films no better than assuming none. In–Zn and In–Ga–Zn oxides read 0.45 to 0.75, and no oxide of Hf or Zr could be checked. Other temperatures are nearly unchecked, and the cold values can be much lower still, as Si₃N₄'s was at 100 K.", "at_300_k_w_per_m_k": 0.782, "along_x_y_and_z_at_300_k_w_per_m_k": [0.793, 0.822, 0.732], "by_temperature_w_per_m_k": {"100 K": 0.421, "150 K": 0.562, "200 K": 0.662, "250 K": 0.732, "300 K": 0.782, "400 K": 0.845, "500 K": 0.879, "600 K": 0.899}}, "dielectric_response": {"method": "Perturbation theory in r²SCAN+rVV10 by our DFT code, on a shifted 2×2×2 mesh, with the ions' part from the harmonic modes at Γ. One soft mode can dominate that part in a cell.", "known_error": "These weren't themselves checked against measurements. In 356 oxide cells both constants were a median 2% above those of a method in VASP, whose static constant erred by about 25% against measured oxides. That one was 1.6 to 1.8 times too high for five of nine films with much La or Zr, and only 0.4 to 0.6 of the four highest measured constants, those of Nb₂O₅, SrTa₂O₆, LaLuO₃ and a bismuth borate.", "electronic_dielectric_constant": 4.02, "static_dielectric_constant": 15.3, "mean_born_charges_e": {"Ga": 3.02, "Hf": 4.8, "In": 3.33, "O": -2.21}}, "run_times": ["r²SCAN+rVV10 relaxation, perturbation theory with a field and Allen–Feldman sums in our DFT code (103 atoms): 755 s on 16 vCPUs (AMD EPYC)."]}